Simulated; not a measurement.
{"formula": "Rb3CuTe2", "space_group": "R-3c", "property": "relaxed structure and formation energy", "method": {"name": "r²SCAN+rVV10", "program": "dft", "known_error": "On compounds with a large volume per atom in our tests, it missed measured formation enthalpies by 0.06 eV per atom and volumes by 1.7% on average. Its competing phases and elements may have used any of our builds. Put on one zero, their energies agreed within 0.13 meV per atom in nine of ten, but about one magnetic run in fifty ended in another state."}, "notes": ["A learned potential took the relaxation's first steps, and DFT finished it. No distortion of lower symmetry was looked for, except any that an order of spins or orbitals brings, so the crystal may be unstable against one.", "The values with spin–orbit coupling rest on a further run, with no atom moved. All the others leave it out.", "The hull is built from a list of measured and predicted phases of these elements, in the same method. Most of those were relaxed by a learned potential and then loosely by DFT, which in a few left the potential's cell as it was.", "In our tests the cohesive energies of 22 transition metals missed by 0.4 eV per atom on average, and a compound carries its elements' errors in proportion.", "The formation energy is relative to bcc Rb, fcc Cu and trigonal Te.", "Our list of phases has no other structure of this formula, so none was compared.", "r²SCAN+rVV10 puts Cu's and Ag's filled d levels too high, so such a compound's gap is typically 0.6 to 1.1 eV too narrow, and can close.", "With spin–orbit coupling a gap in r²SCAN+rVV10 is usually too narrow, so it needn't be nearer the real one than the gap without."], "values": {"formation_energy_eV_per_atom": -0.899, "energy_above_hull_meV_per_atom": 57, "cohesive_energy_eV_per_atom": 2.84, "band_gap_eV": 2.19, "gap_is_direct": false, "least_direct_gap_eV": 2.23, "density_g_per_cm3": 3.59, "volume_Å3_per_atom": 44.36, "magnetic_order": "none", "formation_energy_with_spin_orbit_eV_per_atom": -0.894, "band_gap_with_spin_orbit_eV": 2.05, "least_direct_gap_with_spin_orbit_eV": 2.08, "dimensions_of_bonding": 3, "is_polar": false, "nearest_neighbours_Å": {"Cu–Te": 2.42, "Rb–Te": 3.62}, "neighbours": {"Rb": "4 Te (2 at 3.62 and 2 at 3.68 Å) [RbTe₄, with angles of 80, 107, 110 and 126°]", "Cu": "2 Te at 2.42 Å (180° apart)", "Te": "1 Cu at 2.42 Å and 6 Rb (3 at 3.62 and 3 at 3.68 Å)"}, "shortest_distances_of_other_pairs_Å": {"Rb–Cu": 3.86}, "lowest_mixture_of_other_formulas": [{"formula": "Rb5Te3", "space_group": "I4/m", "share_of_atoms": 0.667, "formation_energy_eV_per_atom": -1.175, "structure_is_by_analogy": true}, {"formula": "Rb2Te2", "space_group": "Pbam", "share_of_atoms": 0.167, "formation_energy_eV_per_atom": -1.033, "structure_is_from": "the Materials Project"}, {"formula": "Cu", "share_of_atoms": 0.167}], "energy_above_that_mixture_meV_per_atom": 57}, "structure": {"cell": {"a": 9.825, "c": 19.103}, "sites": [["Rb", "18e", 0.288, 0, 0.25], ["Cu", "6b", 0, 0, 0], ["Te", "12c", 0, 0, 0.1267]], "relaxed_in": "r²SCAN+rVV10", "before_relaxation": {"source": "a calculated one from the Alexandria database", "space_group": "R-3c", "cell": {"a": 9.993, "c": 19.418}, "sites": [["Rb", "18e", 0.2884, 0, 0.25], ["Cu", "6b", 0, 0, 0], ["Te", "12c", 0, 0, 0.1263]]}}, "notes_on_the_results": {"notes": ["The relaxed crystal is itself among the listed phases, one from Alexandria.", "No moments survive from a start with parallel spins.", "The band gap is indirect, from the zone-boundary point k = (0, 0.5, 1) to Γ. The least direct gap lies at Γ. Here k is in the reciprocal axes of the conventional cell."]}, "run_times": {"relaxation_and_ground_state": ["The learned potential PET-MAD, first guess at the structure, which DFT may not use (12 atoms): 14 s on 4 vCPUs (AMD EPYC).", "r²SCAN+rVV10 single point, 2 runs (12 atoms): 4 s (16 k-points) and 9 s (3×3×3 k-mesh, spin-polarised) on 4 vCPUs.", "r²SCAN+rVV10 relaxation, 2 runs (12 atoms): 13 s (3×3×3 k-mesh, 6 steps) and 20 s (80 k-points, 2 steps) on 4 vCPUs.", "r²SCAN+rVV10 single point with band energies, 2 runs (12 atoms, 3×3×3 k-mesh): 10 s (bands at 35 k-points) and 10 s (bands at 19 k-points) on 4 vCPUs.", "r²SCAN+rVV10+SOC single point with band energies (12 atoms, 16 k-points, bands at 9 k-points): 22 s on 4 vCPUs (AMD EPYC 9R45).", "r²SCAN+rVV10+SOC single point with band energies (12 atoms, 16 k-points, with a search for the band edges over many further k-points): 3 s on one H100 GPU.", "Together these used 6.8 vCPU-minutes and 3 s of an H100."]}}